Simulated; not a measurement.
{"formula": "BaNiAs", "space_group": "P2_13", "property": "optical response and colour of a metal", "method": {"name": "r²SCAN", "program": "dft", "known_error": "In our tests on 21 metals, its reflectance near 633 nm missed the measured one by 4 percentage points in the median, but by 19 to 28 in copper, TiN and AuAl₂, and in an earlier test by 38 in VN."}, "notes": ["The spectrum is that of independent particles, without local fields or spin–orbit coupling. The free electrons' damping isn't calculated, but taken as 0.1 eV. The transitions between bands are smeared by 0.1 eV, and their lifetimes, which would smooth peaks and dips, are left out.", "A reflectance is a flat surface's at normal incidence, and the colour is that of its mirror reflection in daylight. They and ε are means over polarisations. The film is free-standing and has that mean ε, and the sunlight is AM1.5G. The sphere is far smaller than the wavelength, and a value for a range is a mean over photon energy.", "The lowest plasmon is taken as the first energy at which ε₁ rises through zero with an ε₂ under 2, or under 5 if that zero is sharp. The strongest peak of energy loss can lie far higher. Over 8 eV ε₁ often grazes zero, so the plasmon can be many eV wide, and another zero could have counted. Its energy hasn't been tested against measurement."], "values": {"unscreened_plasma_energy_of_free_electrons_eV": 1.62, "lowest_plasmon_eV": 11.93, "interband_onset_eV": null, "reflectance_percent": {"450 nm": 36, "550 nm": 37, "633 nm": 46, "650 nm": 46}, "permittivity_at_633_nm": {"ε1": 0.76, "ε2": 13}, "interband_ε2": {"0.5 eV": 61, "0.75 eV": 13, "1 eV": 7.1, "1.25 eV": 12, "1.5 eV": 23, "2 eV": 12, "3 eV": 7.5, "5 eV": 6.6}, "colour_CIELAB": {"L*": 69, "a*": 4, "b*": 3, "C*": 5}, "sunlight_absorbed_by_an_opaque_piece_percent": 56, "daylight_through_a_10_nm_film_percent": 40, "absorption_of_a_small_sphere_in_water_um2_per_um3": {"400 to 700 nm": 21, "700 to 1350 nm": 5.9}, "mean_interband_ε2_from_800_to_2500_nm": 18}, "structure": {"cell": {"a": 6.534}, "sites": [["Ba", "4a", 0.1272, 0.1272, 0.1272], ["Ni", "4a", 0.3988, 0.3988, 0.3988], ["As", "4a", 0.8404, 0.8404, 0.8404]], "relaxed_in": "r²SCAN", "starting_structure": "a calculated one from the Alexandria database"}, "ground_state": {"method": "r²SCAN", "program": "dft", "energy_above_hull_meV_per_atom": 45, "magnetic_order": "none"}, "notes_on_the_results": {"notes": ["The mean ε₁ first rises through zero at 0.16 eV, but with an ε₂ of 94 that is too damped to count as a plasmon. The lowest zero that is sharp, or has little loss, is the plasmon at 11.93 eV.", "Up to 8 eV, the mean ε₂ of the transitions between bands has local peaks of 23 at 1.5 eV and 10 at 4.5 eV. It is already over 1 at 0.3 eV, the lowest energy that is looked at, so no onset is given. A clear window, in which it stays under 1 just above the plasmon, is looked for only where the plasmon lies under 5 eV.", "Between 0.5 and 5 eV, a small sphere of it in water absorbs with its most prominent peak at 3.92 eV, where its cross-section for each volume is 34 μm² per μm³ and ε is 2.7 + 6.2i. By 5 eV that cross-section has risen further, to 55. The sphere's plasmon needs ε₁ near −3.5 and a small ε₂."]}, "run_times": {"this_property": ["r²SCAN single point with independent-particle optics (12 atoms, 250 k-points, 207 bands, k·p interpolation between the k-points): 3.1 min on 4 vCPUs (AMD EPYC)."]}}